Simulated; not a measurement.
{"formula": "TiSi2", "space_group": "Cmcm", "property": "Seebeck coefficient against doping and temperature", "of": {"carriers": "holes"}, "method": {"name": "Boltzmann equation at a constant relaxation time, on r²SCAN's bands with spin–orbit coupling", "program": "The DFT code and BoltzTraP2 26.3.1", "known_error": "In our tests on six undoped semimetals at 300 K, it had the wrong sign in four, and missed the measured coefficients by 9 to 177 μV/K. In later tests with the DFT code on ScAs and WSi₂, whose bands overlap by over 1 eV, it had the right signs, and missed their small coefficients by up to 7 μV/K. Our only test on a doped crystal whose bands overlap by over 0.1 eV in r²SCAN was Cu₃SbSe₄, which is really a semiconductor, and there it missed measured coefficients by up to 340 μV/K."}, "notes": ["Each mass is that of one parabolic band with as many holes and the same conductivity or Seebeck coefficient. Those are of the holes alone, and count the undoped crystal's own among them.", "The values without an axis are for grains of all orientations side by side.", "While one sign of carrier conducts, the coefficient depends on how the relaxation time changes with energy, and not on its length. The second set of values has scattering in proportion to the density of states, which in doped crystals missed measurements by more, nearly always falling short, and sometimes had the wrong sign. Among undoped semimetals it had the measured sign in CoSi, NbP, NbAs, TaAs and ScAs, but on r²SCAN's bands not in Fe₂VAl.", "Doping only moves the Fermi level in the static crystal's bands, which is crude at 10²¹ per cm³. Phonon drag and polarons are left out, and whether the crystal can be so doped or so heated isn't calculated."], "caution": "Some of these results are doubtful; see the notes after them.", "structure": {"cell": {"a": 3.526, "b": 13.509, "c": 3.567}, "sites": [["Ti", "4c", 0, 0.1032, 0.25], ["Si", "4c", 0, 0.4417, 0.25], ["Si", "4c", 0, 0.7503, 0.25]], "relaxed_in": "r²SCAN", "starting_structure": "a calculated one from the Materials Project"}, "values": {"seebeck_coefficient_microvolt_per_K": null}, "ground_state": {"method": "r²SCAN", "program": "dft", "energy_above_hull_meV_per_atom": 0, "magnetic_order": "none"}, "notes_on_the_results": {"notes": ["The interpolation misses further points by about 14 meV, which is more than our check allows. So the figures are only a guide, and aren't counted as this crystal's values.", "The undoped crystal's own electrons and holes change the coefficient by 10 μV/K or more up to 10²¹ per cm³ at 300 K, up to 10²¹ at 600 K and up to 10²¹ at 900 K, and the second set's often at heavier doping and lower temperature too. Those values, of which some even have their sign reversed, hang on the overlap, and on giving electrons and holes the same relaxation time.", "The bands have an overlap of 1.05 eV, against an overlap of 1.04 eV without spin–orbit coupling. A narrow gap or an overlap can change much with the method, and these results with it.", "Within 0.3 eV of their top, the valence bands have maxima at Γ (one valley) and at a point near k = (0, 0.26, 0.35) (4 valleys, 0.18 eV lower). Here k is in the reciprocal axes of the conventional cell. Valleys with a barrier of under 15 meV between them count as one.", "BoltzTraP2 interpolated the bands from 624 k-points that symmetry leaves distinct, and misses further points in and around the overlap by about 14 meV.", "If the real crystal has a gap, even HSE06 may leave it too narrow or closed, since the structure was relaxed without one, which can move the bonds that set it.", "The undoped values hang on the overlap, and the coefficient above all on the assumption that electrons and holes have the same relaxation time. At 300 and 600 K the two sets disagree even in its sign, so the bands alone don't settle it.", "The highest power factor is sought among the dopings of 10¹⁷ to 10²¹ per cm³ that give the coefficient the carriers' own sign, and leave the Fermi level within 0.5 eV of the overlap. At 300, 600 and 900 K it is still rising at one of those limits. At 300, 600 and 900 K its coefficient is under 100 μV/K in size, so the carriers' own conduction of heat would leave a poor thermoelectric."]}, "run_times": {"this_property": ["r²SCAN+SOC single point with band energies, 3 runs (6 atoms, 576 k-points): from 10 s (bands at 112 k-points) to 15 s (bands at 293 k-points) on 16 vCPUs (AMD EPYC), summing to 36 s.", "BoltzTraP2, band interpolation and Boltzmann transport (6 atoms, 9 bands, 624 irreducible k-points): 10 s on 4 vCPUs (Intel Xeon).", "BoltzTraP2, band interpolation and search for valleys (6 atoms, 9 bands, 624 irreducible k-points): 7 s on 4 vCPUs (Intel Xeon).", "Together these used 11 vCPU-minutes."]}}